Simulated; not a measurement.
{"title": "First ligand exchange, on α-cristobalite SiO₂(101) with 4.9 single silanols per nm²: ZrCl₄ binds at O–H and loses Cl as HCl", "sort": "first ligand exchange", "process": "Steps of this sort occur in a precursor's half-cycle of atomic layer deposition. These molecules and this surface are one of many combinations that were calculated for comparison, and need not be a working process.", "equation": "O–H* + ZrCl₄ → O–ZrCl₃* + HCl", "notation": "A star marks what is bound to the surface.", "surface": "α-cristobalite SiO₂(101) with 4.9 single silanols per nm²", "molecules": ["ZrCl₄, zirconium tetrachloride", "HCl, hydrogen chloride"], "series": [{"series": "on several surfaces: ZrCl₄ binds at X–H and loses Cl as HCl", "what_changes": "the surface", "here": "α-cristobalite SiO₂(101) with 4.9 single silanols per nm²"}, {"series": "on α-cristobalite SiO₂(101) with 4.9 single silanols per nm²: MCl₄ binds at O–H and loses Cl as HCl", "what_changes": "the central atom M", "here": "Zr"}, {"series": "on α-cristobalite SiO₂(101) with 4.9 single silanols per nm²: ZrL₄ binds at O–H and loses L as HL", "what_changes": "the ligand L", "here": "Cl"}, {"series": "on α-cristobalite SiO₂(101) with 4.9 single silanols per nm²: a precursor of Zr binds at O–H and loses Cl as HCl", "what_changes": "the rest of the precursor", "here": "ZrCl₄"}, {"series": "on α-cristobalite SiO₂(101) with 4.9 single silanols per nm²: ZrCl₄ loses one Cl after another, the first as it arrives from the gas", "what_changes": "the number of ligands already lost", "here": 0}], "method": {"slab": "The slab was cut from the bulk crystal, with two sheets of tetrahedra. Its lowest layers are held at the bulk's places, and their cut bonds are capped with H. Its top was annealed with the learned potential PET-MAD-S 1.6, and r²SCAN+rVV10 then chose among several forms. The cell has r²SCAN+rVV10's own lattice constants. For this record DFT relaxed all but the 40 held atoms of the slab's 112 (Si₃₂H₁₆O₆₄), in a periodic cell of 12.86 by 12.86 Å at 99° (1.63 nm²) that is 25 Å high.", "dft": "Plane-wave PAW DFT in our DFT code, with a cutoff of 540 eV (around which the plane waves fade out), the Γ point alone, Gaussian smearing of 0.01 eV and a dipole correction. Each gas is one molecule in a box, at the same cutoff. Structures were converged on r²SCAN+rVV10's own forces, to 0.03 eV/Å unless a doubt says otherwise, by our optimiser, in which a learned potential only chooses the next point. Each energy is then a single point with a search for lower electronic states, magnetic ones included. The values in HSE06-D3(BJ), rev-vdW-DF2, RPBE and ωB97M-V are such single points on r²SCAN+rVV10's structures, and not those methods' own minima or saddles. RPBE has no dispersion term, so can put a state that dispersion binds, as it does a large adsorbed molecule, far too high.", "search": "Paths were searched with the potential PET-MAD (PET-MAD-S 1.6, learned from r²SCAN without spin), with D3(BJ) added. From 16 choices of reacting atoms it relaxed 334 poses with the bonds half made, tried to climb from 42 of them to saddles, and drove the bonds from 30 other starts, and found 70 paths, repeats included. The choices were of these sorts: at an OH bonded to one Si, with that group's own hydrogen; at an OH bonded to one Si, with the proton of a neighbour, an OH bonded to one Si; at an OH bonded to one Si, with that group's own hydrogen, from a start that also touches an OH bonded to one Si. A second learned potential made 158 further searches for saddles and relaxed 200 poses of the adsorbed gas. The path that is given began as the second potential's proposal. 10 of the lowest paths were then tried in DFT. The record gives one that runs downhill from the gas if there is one, and otherwise the lowest, preferring those without side reactions. Each saddle has a negative curvature in DFT, and was followed down on both sides. A lower path, or another reaction altogether, may exist. Any barrier between the gas and the path's start wasn't searched for in DFT.", "zero_point_terms": "They are harmonic, from the vibrations of 11 atoms at and around the reacting bonds, with all the others held. Each is for r²SCAN+rVV10's own states, and needn't suit a method whose value is between others.", "warnings": "The optimiser's points go through the program's interface for dynamics, which can warn of a trajectory's energy whenever the search jumps to an unrelated structure. A real change of electronic state at a given structure shows against its single point, and is then listed as a doubt."}, "known_errors": ["This sort of step missed our check against measurements. Against 4 measured apparent activation energies, of silanes with silica's OH and of water with Al–CH₃, with zero-point terms added, r²SCAN+rVV10 was off by 0.27 eV on average (31% of their mean size), and too low in 2. On the same structures the error was 0.26 eV (30%) in HSE06-D3(BJ), 0.28 eV (33%) in rev-vdW-DF2, 0.48 eV (56%) in RPBE. Of 5 differences over 0.3 eV between those cases, r²SCAN+rVV10 had the right sign in 3, and was off by 0.45 eV (55%) on average. One reference was measured in supercritical CO₂, and one is our slope through two measured rates. No barrier of a metal precursor, or on a nitride, was checked. As a rough test of energies, one molecule's ligand exchanges in r²SCAN+rVV10 released this share of a whole cycle's measured heat, which includes the film's condensation: 72% for Al₂O₃.", "In 97 random steps of this kind, searched with one potential, a second search with twice the tries found a path more than 0.1 eV lower, or one with no barrier, in 16, where barriers averaged 0.9 eV. Three slower ones hadn't ended, and neither search can find a mechanism that wasn't among its routes.", "On our structures, mostly of non-metals, VASP's single points repeated 133 of r²SCAN+rVV10's barriers to 0.008 eV on average (1% of their mean size), and 159 reaction energies to 0.012 eV (1%). A finer k-mesh moved such values by under 0.01 eV on average (under 1%), and by 0.17 eV at most.", "Energies are electronic ones, extrapolated to no smearing, with no zero-point, thermal or entropy terms and no spin–orbit coupling. They hold for this slab and coverage, and the slab's size wasn't varied for this case."], "doubts": ["Some of these results are doubtful; see the notes after them."], "reacting_bonds": {"site_and_mechanism": "at an OH bonded to one Si, with the proton of a neighbour, an OH bonded to one Si", "bonds_to_form": ["H101–Cl115", "Zr113–O105"], "bonds_to_break": ["O97–H101"], "pairs_that_the_search_drew_together": ["H109–O97"], "bonds_free_to_break_or_stay": ["Zr113–Cl115", "O105–H109"]}, "outcome": "Two saddles were found on the path. The path's largest rise is from the path's start to the products apart.", "values": [{"quantity": "barrier", "definition": "The energy of saddle 2 less that of the path's start. It's the path's largest rise from a minimum to a later saddle. In RPBE, another of the path's saddles or minima gives a larger value, which is the one given.", "eV": {"r²SCAN+rVV10": 0.67, "HSE06-D3(BJ)": 0.65, "rev-vdW-DF2": 0.58, "RPBE": 0.56, "ωB97M-V": 0.62}, "agreement": "The slab's 4 methods with dispersion span 0.09 eV, or 13% of r²SCAN+rVV10's value.", "zero_point_term_to_add_eV": {"r²SCAN+rVV10": -0.11}}, {"quantity": "saddle's energy from the gas", "definition": "The energy of saddle 2 less that of the reactants apart. It's negative where the saddle lies below the gas's level. In RPBE, another of the path's saddles or minima gives a larger value, which is the one given.", "eV": {"r²SCAN+rVV10": -0.51, "HSE06-D3(BJ)": -0.58, "rev-vdW-DF2": -0.36, "RPBE": 0.75, "ωB97M-V": -0.62}, "agreement": "The slab's 4 methods with dispersion agree on the sign, and span 0.26 eV, or 51% of r²SCAN+rVV10's value. RPBE, without dispersion, has the opposite sign to r²SCAN+rVV10.", "zero_point_term_to_add_eV": {"r²SCAN+rVV10": -0.08}}, {"quantity": "reverse barrier, out of an earlier well", "definition": "The energy of saddle 1 less that of intermediate 1. It's the largest such rise on the way back from the path's end. Intermediate 1 comes before the step's own change is complete, and from the path's end back to it the largest rise is only 0.10 eV in r²SCAN+rVV10.", "eV": {"r²SCAN+rVV10": 0.29, "HSE06-D3(BJ)": 0.32, "rev-vdW-DF2": 0.29, "RPBE": 0.39, "ωB97M-V": 0.3}, "agreement": "The slab's 4 methods with dispersion span 0.03 eV, or 10% of r²SCAN+rVV10's value.", "zero_point_term_to_add_eV": {"r²SCAN+rVV10": -0.03}}, {"quantity": "largest rise", "definition": "Each method's own largest rise from one state to a later one, between the reactants and the products, among the states that it calculated. In r²SCAN+rVV10 it's from the path's start to the products apart.", "eV": {"r²SCAN+rVV10": 0.75, "HSE06-D3(BJ)": 0.72, "rev-vdW-DF2": 0.65, "RPBE": 0.75, "ωB97M-V": 0.65}, "agreement": "The slab's 4 methods with dispersion span 0.10 eV, or 13% of r²SCAN+rVV10's value.", "zero_point_term_to_add_eV": {"r²SCAN+rVV10": -0.15}}, {"quantity": "adsorption energy", "definition": "The energy of the path's start less that of the reactants apart. It's negative where the gas binds, before it reacts. Only places near the reacting sites were searched.", "eV": {"r²SCAN+rVV10": -1.18, "HSE06-D3(BJ)": -1.22, "rev-vdW-DF2": -0.94, "RPBE": 0.19, "ωB97M-V": -1.24}, "agreement": "The slab's 4 methods with dispersion agree on the sign, and span 0.30 eV, or 25% of r²SCAN+rVV10's value. RPBE, without dispersion, has the opposite sign to r²SCAN+rVV10.", "zero_point_term_to_add_eV": {"r²SCAN+rVV10": 0.04}}, {"quantity": "reaction energy", "definition": "The energy of the products apart less that of the reactants apart. It's negative where the step releases energy. The surface after was relaxed from this path's end, and may not be in its lowest form.", "eV": {"r²SCAN+rVV10": -0.44, "HSE06-D3(BJ)": -0.5, "rev-vdW-DF2": -0.28, "RPBE": 0.43, "ωB97M-V": -0.59}, "agreement": "The slab's 4 methods with dispersion agree on the sign, and span 0.31 eV, or 70% of r²SCAN+rVV10's value. RPBE, without dispersion, has the opposite sign to r²SCAN+rVV10.", "zero_point_term_to_add_eV": {"r²SCAN+rVV10": -0.11}}, {"quantity": "reaction energy to the lowest product found", "definition": "The same equation's energy, to the lowest product of a separate search over sites and conformers, which a learned potential proposed and DFT relaxed. No path to that product was calculated. This case's series take this value. Its route or site, before it relaxed: at an OH bonded to one Si, with that group's own hydrogen. In it O98 is bonded to Si74 and Zr113; Zr113 is bonded to O98, Cl115, Cl116, O105 and Cl117.", "eV": {"r²SCAN+rVV10": -0.62, "HSE06-D3(BJ)": -0.72, "rev-vdW-DF2": -0.49, "RPBE": 0.16, "ωB97M-V": -0.74}, "agreement": "The slab's 4 methods with dispersion agree on the sign, and span 0.25 eV, or 40% of r²SCAN+rVV10's value. RPBE, without dispersion, has the opposite sign to r²SCAN+rVV10."}, {"quantity": "reaction energy before anything leaves", "definition": "The energy of the path's end less that of the reactants apart.", "eV": {"r²SCAN+rVV10": -0.61, "HSE06-D3(BJ)": -0.68, "rev-vdW-DF2": -0.46, "RPBE": 0.55, "ωB97M-V": -0.7}, "agreement": "The slab's 4 methods with dispersion agree on the sign, and span 0.24 eV, or 39% of r²SCAN+rVV10's value. RPBE, without dispersion, has the opposite sign to r²SCAN+rVV10.", "zero_point_term_to_add_eV": {"r²SCAN+rVV10": -0.06}}, {"quantity": "desorption energy of what leaves", "definition": "The energy of the products apart less that of the path's end. It includes the surface's relaxation afterwards, and no barrier to it was searched for.", "eV": {"r²SCAN+rVV10": 0.18, "HSE06-D3(BJ)": 0.17, "rev-vdW-DF2": 0.18, "RPBE": -0.12, "ωB97M-V": 0.11}, "agreement": "The slab's 4 methods with dispersion agree on the sign, and span 0.07 eV, or 39% of r²SCAN+rVV10's value. RPBE, without dispersion, has the opposite sign to r²SCAN+rVV10.", "zero_point_term_to_add_eV": {"r²SCAN+rVV10": -0.06}}], "rate_constants": {"about": "log₁₀ of rates in s⁻¹ over one saddle at one site, by harmonic transition-state theory. Each takes its method's energies, and r²SCAN+rVV10's quantum vibrations of the atoms that the zero-point terms cover, with those under 50 cm⁻¹ raised to that. The spread is that of the methods with dispersion. It isn't the whole error, since tunnelling, other paths, anharmonic motion and the other atoms' entropy are left out. None is given where a barrier is too low for the theory, or from a molecule that the method binds by under 3kT. They haven't been checked against measurements, and aren't rates of growth or etching.", "tables": [{"of": "From the gas over saddle 2. It's for a free site and an ideal gas at 1 Torr, and holds while adsorbed molecules mostly desorb again. None is given where they would mostly fill the site. In RPBE another saddle or minimum gives a larger rise, so there the step is probably slower.", "rates": [{"celsius": 300, "log10_per_second": {"r²SCAN+rVV10": null, "HSE06-D3(BJ)": null, "rev-vdW-DF2": 4.3, "RPBE": -4.5, "ωB97M-V": null}}, {"celsius": 400, "log10_per_second": {"r²SCAN+rVV10": null, "HSE06-D3(BJ)": null, "rev-vdW-DF2": 3.8, "RPBE": -3.6, "ωB97M-V": null}}]}, {"of": "From the path's start over saddle 2. The molecule can desorb instead, so this doesn't rank gases by how readily they react. In RPBE another saddle or minimum gives a larger rise, so there the step is probably slower.", "rates": [{"celsius": 100, "log10_per_second": {"r²SCAN+rVV10": 5.8, "HSE06-D3(BJ)": 6.1, "rev-vdW-DF2": 7.1, "RPBE": null, "ωB97M-V": 6.4}, "spread_in_decades": 1.3}, {"celsius": 200, "log10_per_second": {"r²SCAN+rVV10": 7.5, "HSE06-D3(BJ)": 7.8, "rev-vdW-DF2": 8.5, "RPBE": null, "ωB97M-V": 8.0}, "spread_in_decades": 1.0}, {"celsius": 300, "log10_per_second": {"r²SCAN+rVV10": 8.6, "HSE06-D3(BJ)": 8.9, "rev-vdW-DF2": 9.5, "RPBE": null, "ωB97M-V": 9.1}, "spread_in_decades": 0.9}, {"celsius": 400, "log10_per_second": {"r²SCAN+rVV10": 9.4, "HSE06-D3(BJ)": 9.6, "rev-vdW-DF2": 10.2, "RPBE": null, "ωB97M-V": 9.8}, "spread_in_decades": 0.8}]}, {"of": "Backwards from intermediate 1 over saddle 1.", "rates": [{"celsius": 100, "log10_per_second": {"r²SCAN+rVV10": 8.9, "HSE06-D3(BJ)": 8.5, "rev-vdW-DF2": 8.9, "RPBE": null, "ωB97M-V": 8.8}, "spread_in_decades": 0.4}, {"celsius": 200, "log10_per_second": {"r²SCAN+rVV10": 9.7, "HSE06-D3(BJ)": 9.3, "rev-vdW-DF2": 9.7, "RPBE": null, "ωB97M-V": 9.6}, "spread_in_decades": 0.4}, {"celsius": 300, "log10_per_second": {"r²SCAN+rVV10": 10.2, "HSE06-D3(BJ)": 9.9, "rev-vdW-DF2": 10.2, "RPBE": null, "ωB97M-V": 10.1}, "spread_in_decades": 0.3}, {"celsius": 400, "log10_per_second": {"r²SCAN+rVV10": 10.5, "HSE06-D3(BJ)": 10.3, "rev-vdW-DF2": 10.5, "RPBE": null, "ωB97M-V": 10.4}, "spread_in_decades": 0.2}]}]}, "states": {"about": "All of these are r²SCAN+rVV10's, unless a key names another method. An atom's number is its place in the cell, and a bonded neighbour is any atom within about 1.3 times the sum of the covalent radii, which at a saddle can be a mere contact. Energies count from the surface before the step, with any arriving gas far away. An imaginary wavenumber is from DFT's curvature along a direction that the optimiser's model gave, so its size is a lower limit. Stiff vibrations are the harmonic ones above 1300 cm⁻¹, of the atoms around the reacting bonds alone. A slab's gap and edges are those of the whole thin slab at its k-points, surface states and underside included, so they aren't the material's own. Where a molecule has no bound empty level, its LUMO is a state of its box. The dipole is the whole cell's, and is positive where its positive end is on top.", "in_order": [{"state": "the surface before the step", "is": "a minimum", "lengths_Å": {"O97–H101": 0.97, "H109–O97": 2.55, "O105–H109": 0.96}, "stiff_vibrations_per_cm": [3728, 3804], "bonded_neighbours_Å": {"O97": "H101 0.97, Si73 1.63", "H101": "O97 0.97", "O105": "H109 0.96, Si81 1.63", "H109": "O105 0.96"}, "bader_charges_e": {"O97": -1.46, "H101": 0.62, "O105": -1.45, "H109": 0.62}, "gap_eV": {"r²SCAN+rVV10": 6.72, "HSE06-D3(BJ)": 7.77}, "band_edges_from_the_vacuum_eV": {"r²SCAN+rVV10": {"highest_filled": -8.31, "lowest_empty": -1.59}, "HSE06-D3(BJ)": {"highest_filled": -9.17, "lowest_empty": -1.4}}, "dipole_e_Å": -0.08}, {"state": "the arriving gas", "is": "a molecule of ZrCl₄", "lengths_Å": {"Zr113–Cl115": 2.32}, "bonded_neighbours_Å": {"Zr113": "Cl115 2.32, Cl114 2.32, Cl117 2.32, Cl116 2.32", "Cl115": "Zr113 2.32"}, "bader_charges_e": {"Zr113": 2.35, "Cl115": -0.59}, "homo_lumo_gap_eV": {"r²SCAN+rVV10": 5.3, "HSE06-D3(BJ)": 6.2}}, {"state": "the path's start", "is": "a minimum", "energy_eV": -1.18, "lengths_Å": {"H101–Cl115": 2.17, "Zr113–O105": 2.31, "O97–H101": 0.97, "H109–O97": 1.99, "Zr113–Cl115": 2.44, "O105–H109": 0.98}, "stiff_vibrations_per_cm": [3419, 3596], "bonded_neighbours_Å": {"O97": "H101 0.97, Si73 1.63", "H101": "O97 0.97", "O105": "H109 0.98, Si81 1.69, Zr113 2.31", "H109": "O105 0.98", "Zr113": "O105 2.31, O98 2.51, Cl117 2.32, Cl114 2.38, Cl116 2.43, Cl115 2.44", "Cl115": "Zr113 2.44"}, "bader_charges_e": {"O97": -1.47, "H101": 0.63, "O105": -1.46, "H109": 0.65, "Zr113": 2.48, "Cl115": -0.66, "sum over the atoms from the gas": -0.01}, "gap_eV": {"r²SCAN+rVV10": 4.51, "HSE06-D3(BJ)": 5.44}, "dipole_e_Å": -0.68, "other_bonds_since_the_reactants": "O98–Zr113 formed"}, {"state": "saddle 1", "is": "a saddle", "energy_eV": -0.67, "lengths_Å": {"H101–Cl115": 1.84, "Zr113–O105": 2.14, "O97–H101": 1.03, "H109–O97": 1.1, "Zr113–Cl115": 2.54, "O105–H109": 1.44}, "angles_deg": {"O97–H101–Cl115": 157, "Zr113–Cl115–H101": 96, "Cl115–Zr113–O105": 89, "H109–O105–Zr113": 111}, "imaginary_wavenumber_per_cm": 305, "stiff_vibrations_per_cm": [1466, 1795, 2626], "bonded_neighbours_Å": {"O97": "H101 1.03, H109 1.10, Si73 1.71", "H101": "O97 1.03", "O105": "Si81 1.64, Zr113 2.14", "H109": "O97 1.10", "Zr113": "O105 2.14, O98 2.52, Cl117 2.32, Cl114 2.41, Cl116 2.43, Cl115 2.54", "Cl115": "Zr113 2.54"}, "bader_charges_e": {"O97": -1.42, "H101": 0.63, "O105": -1.51, "H109": 0.66, "Zr113": 2.5, "Cl115": -0.66}, "gap_eV": {"r²SCAN+rVV10": 4.55, "HSE06-D3(BJ)": 5.49}, "dipole_e_Å": -0.87, "other_bonds_since_the_reactants": "O98–Zr113 formed"}, {"state": "intermediate 1", "is": "a minimum", "energy_eV": -0.96, "lengths_Å": {"H101–Cl115": 1.62, "Zr113–O105": 1.99, "O97–H101": 1.14, "H109–O97": 0.99, "Zr113–Cl115": 2.62, "O105–H109": 3.72}, "stiff_vibrations_per_cm": [1322, 1528, 3336], "bonded_neighbours_Å": {"O97": "H109 0.99, H101 1.14, Si73 1.70", "H101": "O97 1.14, Cl115 1.62", "O105": "Si81 1.60, Zr113 1.99", "H109": "O97 0.99", "Zr113": "O105 1.99, O98 2.59, Cl117 2.33, Cl116 2.43, Cl114 2.46, Cl115 2.62", "Cl115": "H101 1.62, Zr113 2.62"}, "bader_charges_e": {"O97": -1.41, "H101": 0.6, "O105": -1.5, "H109": 0.68, "Zr113": 2.52, "Cl115": -0.63}, "gap_eV": {"r²SCAN+rVV10": 4.57, "HSE06-D3(BJ)": 5.53}, "dipole_e_Å": -0.88, "other_bonds_since_the_reactants": "O98–Zr113 formed"}, {"state": "saddle 2", "is": "a saddle", "energy_eV": -0.51, "lengths_Å": {"H101–Cl115": 1.29, "Zr113–O105": 1.96, "O97–H101": 3.9, "H109–O97": 0.97, "Zr113–Cl115": 2.93, "O105–H109": 3.67}, "angles_deg": {"O97–H101–Cl115": 48, "Zr113–Cl115–H101": 92, "Cl115–Zr113–O105": 95, "H109–O105–Zr113": 109}, "imaginary_wavenumber_per_cm": 141, "stiff_vibrations_per_cm": [2907, 3752], "bonded_neighbours_Å": {"O97": "H109 0.97, Si73 1.62", "H101": "Cl115 1.29", "O105": "Si81 1.62, Zr113 1.96", "H109": "O97 0.97", "Zr113": "O105 1.96, O98 2.40, Cl117 2.35, Cl116 2.38, Cl114 2.48, Cl115 2.93", "Cl115": "H101 1.29, Zr113 2.93"}, "bader_charges_e": {"O97": -1.46, "H101": 0.34, "O105": -1.46, "H109": 0.63, "Zr113": 2.51, "Cl115": -0.29}, "gap_eV": {"r²SCAN+rVV10": 4.65, "HSE06-D3(BJ)": 5.61}, "dipole_e_Å": -0.32, "other_bonds_since_the_reactants": "O98–Zr113 formed"}, {"state": "the path's end", "is": "a minimum", "energy_eV": -0.61, "lengths_Å": {"H101–Cl115": 1.3, "Zr113–O105": 1.95, "O97–H101": 4.16, "H109–O97": 0.97, "Zr113–Cl115": 2.9, "O105–H109": 3.64}, "stiff_vibrations_per_cm": [2755, 3736], "bonded_neighbours_Å": {"O97": "H109 0.97, Si73 1.62", "H101": "Cl115 1.30", "O105": "Si81 1.62, Zr113 1.95", "H109": "O97 0.97", "Zr113": "O105 1.95, O98 2.44, Cl117 2.33, Cl116 2.38, Cl114 2.51, Cl115 2.90", "Cl115": "H101 1.30, Zr113 2.90"}, "bader_charges_e": {"O97": -1.46, "H101": 0.34, "O105": -1.46, "H109": 0.63, "Zr113": 2.51, "Cl115": -0.31}, "gap_eV": {"r²SCAN+rVV10": 4.75, "HSE06-D3(BJ)": 5.71}, "dipole_e_Å": -0.44, "other_bonds_since_the_reactants": "O98–Zr113 formed"}, {"state": "the surface after the step", "is": "a minimum", "lengths_Å": {"Zr113–O105": 1.96, "H109–O97": 0.97, "O105–H109": 3.25}, "stiff_vibrations_per_cm": [3673], "bonded_neighbours_Å": {"O97": "H109 0.97, Si73 1.65, Zr113 2.70", "O105": "Si81 1.60, Zr113 1.96", "H109": "O97 0.97", "Zr113": "O105 1.96, O98 2.58, O97 2.70, Cl117 2.35, Cl116 2.38, Cl114 2.39"}, "bader_charges_e": {"O97": -1.47, "O105": -1.49, "H109": 0.64, "Zr113": 2.52}, "gap_eV": {"r²SCAN+rVV10": 4.62, "HSE06-D3(BJ)": 5.6}, "band_edges_from_the_vacuum_eV": {"r²SCAN+rVV10": {"highest_filled": -7.99, "lowest_empty": -3.36}, "HSE06-D3(BJ)": {"highest_filled": -8.61, "lowest_empty": -3.02}}, "dipole_e_Å": -0.55, "other_bonds_since_the_reactants": "O97–Zr113 and O98–Zr113 formed"}, {"state": "the leaving gas", "is": "a molecule of HCl", "lengths_Å": {"H101–Cl115": 1.28}, "stiff_vibrations_per_cm": [2970], "bonded_neighbours_Å": {"H101": "Cl115 1.28", "Cl115": "H101 1.28"}, "bader_charges_e": {"H101": 0.29, "Cl115": -0.29}, "homo_lumo_gap_eV": {"r²SCAN+rVV10": 7.77, "HSE06-D3(BJ)": 8.29}}]}, "structures": {"about": "Positions in Å of the reacting groups and the atoms that hold them, with the vacuum along +z. The slab is periodic in its plane, so two bonded atoms may be printed a cell apart. The minima and saddles are r²SCAN+rVV10's.", "the path's start": "Si73 4.94 7.48 12.31; Si81 5.04 12.17 12.70; O97 5.10 8.36 13.67; O98 1.51 11.31 13.83; H101 4.49 8.20 14.41; O105 4.68 11.26 14.08; H109 4.94 10.32 13.97; Zr113 3.11 11.47 15.76; Cl114 0.98 11.94 16.71; Cl115 2.87 9.05 15.59; Cl116 3.62 13.81 15.33; Cl117 4.50 11.33 17.61", "saddle 1": "Si73 4.87 7.56 12.25; Si81 5.00 12.09 12.72; O97 4.92 8.55 13.64; O98 1.55 11.26 13.86; H101 4.21 8.38 14.37; O105 4.64 11.05 13.94; H109 4.89 9.66 13.66; Zr113 3.34 11.29 15.63; Cl114 1.24 11.63 16.77; Cl115 2.83 8.80 15.51; Cl116 3.68 13.68 15.40; Cl117 4.87 10.98 17.35", "saddle 2": "Si73 4.97 7.47 12.38; Si81 5.00 12.30 12.75; O97 5.18 8.05 13.87; O98 1.60 11.30 13.86; H101 2.68 8.75 16.79; O105 4.56 11.57 14.12; H109 6.08 8.23 14.17; Zr113 3.25 11.69 15.57; Cl114 1.00 11.84 16.61; Cl115 2.57 8.84 15.51; Cl116 3.56 14.05 15.77; Cl117 4.48 10.93 17.42", "the path's end": "Si73 4.96 7.49 12.37; Si81 5.00 12.31 12.74; O97 5.18 8.07 13.87; O98 1.60 11.24 13.90; H101 1.82 8.95 16.15; O105 4.59 11.55 14.10; H109 6.09 8.23 14.17; Zr113 3.34 11.48 15.60; Cl114 1.13 11.19 16.75; Cl115 2.86 8.63 15.44; Cl116 3.30 13.84 15.91; Cl117 4.77 10.88 17.34"}, "notes_on_the_results": {"doubts": ["Another proposed path, which might be lower, came to nothing in DFT. The path has a hump, at which no saddle was found.", "At saddle 2 none of the step's own bonds is clearly forming or breaking: each is either well beyond a bond's length or little changed by the unstable mode, in which H101 moves most. So it's either a very loose saddle or that of another motion on the way, such as a group's turning. Values that rest on it are this path's, and a better path may lie lower."]}, "run_times": ["search for the step's paths with the learned potential PET-MAD and D3(BJ), 2 runs (117 atoms): 2,953 to 3,222 s each on 16 vCPUs (AMD EPYC, Intel Xeon).", "first guesses at the step's saddles with the learned potential PET-MAD and D3(BJ), 2 runs (117 atoms): 206 to 505 s each on 16 vCPUs (AMD EPYC, Intel Xeon).", "searches for saddles and their ends with a learned potential, and not DFT, 6 runs (117 atoms): 19 to 279 s each on one shared H100.", "turning groups about their bonds, with no energies, 2 runs: 2 to 3 s each on 4 vCPUs (AMD EPYC, Intel Xeon).", "relaxations with a learned potential, and not DFT, 3 runs (115 to 117 atoms): 24 to 38 s each on one shared H100.", "checks of the proposed structures with the learned potential PET-MAD and D3(BJ), 3 runs (117 atoms): 29 to 316 s each on 8 vCPUs (Intel Xeon).", "r²SCAN+rVV10 relaxation in our DFT code, with the learned potential PET-MAD choosing the steps, 15 runs (112 to 117 atoms): 32 to 157 s each on 16 vCPUs (AMD EPYC, Intel Xeon).", "r²SCAN+rVV10 single point in our DFT code, with a search for lower electronic states, 20 runs (112 to 117 atoms): 43 to 204 s each on 16 vCPUs (AMD EPYC, Intel Xeon).", "r²SCAN+rVV10 relaxation of a molecule in our DFT code, with the learned potential PET-MAD choosing the steps, 3 runs (2 to 5 atoms): 16 to 28 s each on 8 vCPUs (AMD EPYC).", "r²SCAN+rVV10 single point of a molecule in our DFT code, with a search for lower electronic states, 3 runs (2 to 5 atoms): 25 to 27 s each on 8 vCPUs (AMD EPYC).", "r²SCAN+rVV10 search for saddles and their ends in our DFT code, with the learned potential PET-MAD choosing the steps, 4 runs (117 atoms): 654 to 8,015 s each on 16 vCPUs (AMD EPYC).", "search for the lowest product with the learned potential PET-MAD and D3(BJ) (117 atoms): 596 s on 16 vCPUs (AMD EPYC).", "rev-vdW-DF2 single point of a molecule in our DFT code, with a search for lower electronic states, 3 runs (2 to 5 atoms): 15 to 23 s each on 8 vCPUs (AMD EPYC).", "RPBE single point of a molecule in our DFT code, with a search for lower electronic states, 3 runs (2 to 5 atoms): 8 to 12 s each on 8 vCPUs (AMD EPYC).", "HSE06-D3(BJ) single point of a molecule in our DFT code, with a search for lower electronic states, 3 runs (2 to 5 atoms): 13 to 21 s each on 8 vCPUs (AMD EPYC).", "ωB97M-V single point of a molecule in our DFT code, with a search for lower electronic states, 3 runs (2 to 5 atoms): 39 to 54 s each on 8 vCPUs (AMD EPYC).", "rev-vdW-DF2 single point in our DFT code, with a search for lower electronic states, 4 runs (112 to 117 atoms): 30 to 74 s each on 16 vCPUs (AMD EPYC, Intel Xeon).", "RPBE single point in our DFT code, with a search for lower electronic states, 4 runs (112 to 117 atoms): 18 to 41 s each on 16 vCPUs (AMD EPYC).", "HSE06-D3(BJ) single point in our DFT code, with a search for lower electronic states, 3 runs (112 to 117 atoms): 13 to 16 s each on one H200.", "ωB97M-V single point in our DFT code, with a search for lower electronic states, 3 runs (112 to 117 atoms): 26 to 47 s each on one H200.", "ωB97M-V single point in our DFT code, with a search for lower electronic states (115 atoms): 34 s on one H100.", "r²SCAN+rVV10 force constants by finite differences in our DFT code, 10 runs (112 to 117 atoms): 118 to 943 s each on 16 vCPUs (AMD EPYC, Intel Xeon).", "r²SCAN+rVV10 force constants by finite differences in our DFT code, 3 runs (2 to 5 atoms): 30 to 84 s each on 8 vCPUs (AMD EPYC).", "HSE06-D3(BJ) single point in our DFT code, with a search for lower electronic states (117 atoms): 18 s on one H100.", "rev-vdW-DF2 single points on 5 structures in our DFT code, with a search for lower electronic states (117 atoms): 224 s on 16 vCPUs (AMD EPYC).", "RPBE single points on 5 structures in our DFT code, with a search for lower electronic states (117 atoms): 189 s on 16 vCPUs (AMD EPYC).", "HSE06-D3(BJ) single points on 5 structures in our DFT code, with a search for lower electronic states (117 atoms): 57 s on one H200.", "ωB97M-V single points on 5 structures in our DFT code, with a search for lower electronic states (117 atoms): 166 s on one H200."]}